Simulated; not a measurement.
{"formula": "Mg2GeSiN4", "space_group": "Pmn2_1", "property": "band gap", "method": {"name": "HSE06, without phonons or spin–orbit coupling, but for the values that name the coupling", "program": "dft", "known_error": "In our tests on 150 semiconductors to which it gave 1 to 4 eV, HSE06 missed the measured gap by 0.3 eV on average, and was up to about 1 eV too narrow in ionic ones."}, "structure": {"cell": {"a": 6.137, "b": 5.701, "c": 5.083}, "sites": [["Mg", "4b", 0.2497, 0.1688, 0], ["Ge", "2a", 0, 0.3494, 0.4904], ["Si", "2a", 0, 0.6569, 0.99], ["N", "2a", 0, 0.377, 0.1261], ["N", "2a", 0, 0.6393, 0.6488], ["N", "4b", 0.2395, 0.8121, 0.0858]], "relaxed_in": "r²SCAN", "starting_structure": "a calculated one from the Alexandria database"}, "values": {"band_gap_eV": 3.97, "gap_type": "direct", "valence_top_at": "Γ", "conduction_bottom_at": "Γ", "least_direct_gap_eV": 3.97, "band_gap_with_spin_orbit_eV": 3.97}, "ground_state": {"method": "r²SCAN", "program": "dft", "energy_above_hull_meV_per_atom": 55, "band_gap_eV": 3.07, "magnetic_order": "none"}, "notes_on_the_results": {"notes": ["Spin–orbit coupling doesn't change the gap in r²SCAN on this structure, and so is taken not to change HSE06's."]}, "run_times": {"this_property": ["HSE06 single point (16 atoms, 36 k-points): 25 s on 16 vCPUs (AMD EPYC).", "r²SCAN+SOC single point with band energies (16 atoms, 54 k-points, with a search for the band edges): 3.9 min on 16 vCPUs (AMD EPYC).", "Together these used 69 vCPU-minutes.", "Of these, the runs added for a study of the band edges with spin–orbit coupling used 63 vCPU-minutes."]}}